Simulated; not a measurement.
{"property": "capture of carriers at a defect's level", "host": "monoclinic HfO₂", "formula": "HfO2", "space_group": "P2_1/c", "defect": "C on a site of O next to Ti on a site of Hf", "symbol": "C_O–Ti_Hf", "level": "(0/-1)", "lies_on": "site 1 of O's 2 kinds (4 Hf at a mean 2.20 Å in the crystal)", "method": "Every value is calculated by DFT, and not measured, in our plane-wave PAW DFT code. Each is under its method's name: the screened hybrid HSE06; DD-r²SCAN, which is r²SCAN with a share of 1/ε∞ = 0.22 of unscreened exact exchange; the middle-range hybrid HISS; or plain r²SCAN, whose gap is too narrow. The cell has 144 sites, on r²SCAN's lattice, with one mean-value k-point and smooth cutoffs centred on 510 eV (HSE06 and HISS) and 540 eV (DD-r²SCAN and r²SCAN). Each charge's start came from a search of many sites, shapes and spins in r²SCAN and HSE06, on an earlier build. HSE06 relaxed those starts. To find two states that a downhill path joins, one charge's structure is then given the other charge and relaxed. Each method relaxed both states at those spins, and followed each along the line through the minima, with closed shells kept unpolarised. Lower electronic states were searched for at both minima's structures, and not at the other points. The points take a looser SCF tolerance than the default, which moved a test's energy by under 0.2 meV. Where the carrier leaves its orbital on the defect, the difference of the two curves is extended as a straight line. Levels have Kumagai and Oba's correction (Phys. Rev. B 89, 195205), and count from that method's own band edges. The ions beyond the cell are added, as a second vibration that a point charge displaces, to the relaxation energies, Huang–Rhys factors, light, barriers and cross-sections. Cross-sections follow Alkauskas, Yan and Van de Walle (Phys. Rev. B 90, 075202), on each method's anharmonic curves. All take HSE06's electron–phonon coupling with the bands within 26 meV of the edge, uncorrected for the cell's charge, and a point charge's Sommerfeld factor at HSE06's harmonic mean mass. That analysis is by our own code. There is no spin–orbit coupling, dispersion term, vibrational entropy or narrowing of the gap by vibrations.", "lab_check": {"result": "This kind missed most of the marks that were set before it was compared with measurements. Only its levels passed. The figures are HSE06's, mostly for Si, Ge and GaN, and no gate oxide or silicon nitride was checked.", "levels": "Passed in HSE06 and DD-r²SCAN, and missed in the other two. 55 of 57 were found, and missed by 0.13 eV on average (10% of the gap), and by up to 0.67. DD-r²SCAN's missed by 0.13, HISS's by 0.18 and r²SCAN's by 0.28. Differences within a host missed by 0.14 eV, which is 90% of their mean size, though those over 0.2 eV had the right sign in 93% of pairs. The only three in oxides (Ga₂O₃ and ZnO) were all about 0.4 eV too shallow (34 to 71% of their depth). HSE06's gaps of GaN and AlN are 8% too narrow, and the other hybrids' 5 to 16% too wide. Oxides' gaps may be further off.", "relaxation_energies": "Missed. 20 were too large by 0.17 eV on average (53% of the measured mean), as an offset and not a factor, and the other hybrids' were larger still. In GaN about 0.07 eV of that comes from how the measured ones are defined. Changes within a host were good to 28%, and those over 0.1 eV had the right sign in 96% of pairs. Ten phonon energies were 37% too low, largely as they leave out the ions beyond the cell.", "light": "Missed. All 16 energies were too low, by 0.45 eV on average (17%; DD-r²SCAN's missed by 12% and HISS's by 11%) and by up to 1.3 in ZnO, though changes over 0.2 eV within a host all had the right sign. Ten widths in GaN were within 11% on average, but their order was unreliable.", "cross_sections": "Missed badly. 30 of 44 got a value. The 16 that release under three times their relaxation energy were off by a median factor of 10, and by up to 10⁵. The other 14 were off by a median factor of about 6,000, and by up to 10¹⁰ or more, nearly all too low, as were all 7 at attractive centres.", "barriers": "Missed. The cross-sections' own had a value for only 11, which missed by 0.02 eV on average, or as much as their size. Of the 16 classical barriers on the curves, 8 were under 0.1 eV, and the rest were 0.12 to 2.3 eV. So a high barrier or a small cross-section here doesn't show that the real capture is slow."}, "known_error": "A random sample, of 69 levels of 25 defects, was repeated in HSE06 in a cell about twice as large, at one k-point. In gaps over 2 eV the levels moved by 0.3% of the gap on average, the relaxation energies by 1.5% of their mean and the barriers by 5% of theirs. In narrower gaps those were 1.3%, 7% and 27%, the last mostly in a few cases. Cross-sections typically moved under twofold, but at worst by over 10⁵ (in Ge). By the later, fuller set of those repeats, about one in nine distances between the minima, and one in seven Huang–Rhys factors, moved by 10% or more. Searching 26 crossings in all coordinates changed their barriers by about 20% of their mean, and lowered 5 by over 0.1 eV. In a small cell, VASP's HSE06 repeated 172 sums of the two relaxation energies to 0.3% of their mean in the wider gaps, and to 0.5% in the narrower. In one more it ended in another electronic state, and was 55% higher. A barrier that rests on an extended curve is rough. Searching 61 defects again, with three times the random moves, found a lower state at 7 of their 183 stable charges (4%).", "definitions": "Q is the mass-weighted distance along the straight line from the higher charge's minimum (x = 0) to the lower's (x = 1). A charge's relaxation energy is its energy at the other's structure above its own minimum. Its phonon energy is from the cell's curvature along Q about that minimum, and its Huang–Rhys factor counts the phonons in its relaxation. A barrier on the curves is the least classical energy at which the two states meet, with the carrier at its band's edge. Tunnelling or a crossing off the line can make a real activation energy far lower, and a repulsive centre's field adds to it. Marcus's is (released − λ)²/4λ, for the mean relaxation energy λ, where the two are within twofold. A capture is inverted if it releases more than the final charge's relaxation energy. Light's energies are vertical ones, between the level and that band's edge. They're given where they lie in the gap and both charges keep the carrier on the defect, and don't show that it glows. A width is at half height, for a Gaussian. It takes one vibration along the line for all those in the cell, and so is narrower than they would give wherever soft and stiff ones both take part. A cross-section is for direct capture by many phonons alone, into one final structure, and is the coefficient over √(3kT/m), with the density-of-states mass. It leaves out capture through excited or hydrogen-like states, other vibrations, Auger capture and light, so a real one can be far larger. The carrier is taken to be in its band, though many oxides trap holes by themselves. A host's atom between the sites, with an empty site beside it, has sometimes just swung aside by about 1 Å, with its bonds whole. A small v is a vacancy.", "notes_with_values_in_HSE06_unless_they_name_another_method": ["In this host HSE06 traps a hole with no defect, about 0.11 eV from its band's edge. So a defect binds one only by as much as its level is deeper than that.", "Some of these results are doubtful; see the notes after them."], "band_gap_eV": {"HSE06": 5.72, "DD-r²SCAN": 6.58, "HISS": 6.58, "r²SCAN": 4.59}, "level_above_valence_band_eV": {"HSE06": 2.77, "DD-r²SCAN": 3.04, "HISS": 3.27, "r²SCAN": 1.84}, "distance_between_the_minima_u½Å": {"HSE06": 5.2, "DD-r²SCAN": 5.06, "HISS": 5.12, "r²SCAN": 5.05}, "longest_move_of_an_atom_Å": {"HSE06": 0.57, "DD-r²SCAN": 0.54, "HISS": 0.57, "r²SCAN": 0.52}, "part_of_each_relaxation_energy_from_ions_beyond_the_cell_eV": 0.28, "states": [{"charge": 0, "net_spin_μB": 0, "structure_in_HSE06": "One C lies 0.51 Å from a 4-fold site of O, with 1 O at 1.59 Å, 1 Ti at 1.94 Å and 3 Hf at 2.27 to 2.61 Å. One Ti lies on a 7-fold site of Hf, with 1 C at 1.94 Å and 6 O at 1.95 to 2.28 Å. Those two atoms are 1.94 Å apart.", "relaxation_energy_eV": {"HSE06": 1.69, "DD-r²SCAN": 1.68, "HISS": 1.76, "r²SCAN": 1.42}, "phonon_energy_meV": {"HSE06": 41, "DD-r²SCAN": 41, "HISS": 43, "r²SCAN": 37}, "Huang_Rhys_factor": {"HSE06": 37.0, "DD-r²SCAN": 38.0, "HISS": 37.0, "r²SCAN": 34.0}}, {"charge": -1, "net_spin_μB": 1, "structure_in_HSE06": "One C lies on a 4-fold site of O, with 1 Ti at 1.97 Å, 3 Hf at 2.25 to 2.34 Å and 6 O at 2.55 to 2.90 Å. One Ti lies on a 7-fold site of Hf, with 6 O at 1.92 to 2.36 Å and 1 C at 1.97 Å. Those two atoms are 1.97 Å apart.", "relaxation_energy_eV": {"HSE06": 2.66, "DD-r²SCAN": 2.8, "HISS": 2.58, "r²SCAN": 2.74}, "phonon_energy_meV": {"HSE06": 33, "DD-r²SCAN": 34, "HISS": 35, "r²SCAN": 33}, "Huang_Rhys_factor": {"HSE06": 75.0, "DD-r²SCAN": 77.0, "HISS": 69.0, "r²SCAN": 78.0}}], "electron_capture": {"reaction": "C_O–Ti_Hf(0) + e⁻ → C_O–Ti_Hf(-1)", "centre": "neutral", "energy_released_eV": {"HSE06": 2.95, "DD-r²SCAN": 3.54, "HISS": 3.31, "r²SCAN": 2.75}, "barrier_rests_on_an_extended_curve_in": "HSE06, DD-r²SCAN, HISS and r²SCAN", "barrier_on_the_curves_eV": {"HSE06": 0.0, "DD-r²SCAN": 0.01, "HISS": 0.0, "r²SCAN": 0.0}, "Marcus's_barrier_eV": {"HSE06": 0.07, "DD-r²SCAN": 0.19, "HISS": 0.15, "r²SCAN": 0.05}, "emitted_light_eV": {"HSE06": 0.29, "DD-r²SCAN": 0.74, "HISS": 0.72}, "absorbed_light_that_frees_the_carrier_eV": {"HSE06": 4.64, "DD-r²SCAN": 5.22, "HISS": 5.07, "r²SCAN": 4.17}, "doubts_on_the_cross_section": "The coupling along the line is very weak, as it is where symmetry forbids it, so other vibrations, or a band just past the edge, may carry the capture.", "direct_multiphonon_cross_section_at_300_K_cm²": {"HSE06": 7.9e-16, "DD-r²SCAN": 6e-16, "HISS": 7.7e-16, "r²SCAN": 6.5e-16}, "its_range_among_the_hybrids_in_decades": 0.1, "in_HSE06": {"coupling_eV_per_u½Å": 0.004, "coupling_taken_at": "C_O–Ti_Hf(-1)", "Sommerfeld_factor_at_300_K": 1.0, "coefficient_at_300_K_cm³_per_s": 7.4e-09, "cross_section_cm²": {"150 K": 1.3e-15, "450 K": 5.6e-16}, "its_activation_energy_near_300_K_eV": -0.02}}, "hole_capture": {"reaction": "C_O–Ti_Hf(-1) + h⁺ → C_O–Ti_Hf(0)", "centre": "attractive", "energy_released_eV": {"HSE06": 2.77, "DD-r²SCAN": 3.04, "HISS": 3.27, "r²SCAN": 1.84}, "barrier_on_the_curves_eV": {"HSE06": "not found, as the level stops moving", "DD-r²SCAN": "not found, as the level stops moving", "HISS": "not found, as the level stops moving"}, "Marcus's_barrier_eV": {"HSE06": 0.04, "DD-r²SCAN": 0.07, "HISS": 0.14, "r²SCAN": 0.01}, "emitted_light_eV": {"HSE06": 1.08, "DD-r²SCAN": 1.36, "HISS": 1.51, "r²SCAN": 0.42}, "its_width_at_0_K_eV": {"HSE06": 0.41, "DD-r²SCAN": 0.42, "HISS": 0.41}, "absorbed_light_that_frees_the_carrier_eV": {"HSE06": 5.43, "DD-r²SCAN": 5.84, "HISS": 5.85, "r²SCAN": 4.58}, "doubts_on_the_cross_section": "In r²SCAN the curves cross close to the minimum at which the coupling was taken, where a coupling that is linear in the move vanishes, so the cross-section may be off tenfold or more, mostly by being too small. An attractive centre often captures much faster through its hydrogen-like states.", "direct_multiphonon_cross_section_at_300_K_cm²": {"r²SCAN": 2e-16}, "in_HSE06": {"coupling_eV_per_u½Å": 0.013, "coupling_taken_at": "C_O–Ti_Hf(-1)", "Sommerfeld_factor_at_300_K": 15.0}}, "agreement_between_methods": {"the_level_lies": {"in the gap's lower half": "HSE06, DD-r²SCAN, HISS and r²SCAN"}, "the_electron's_capture_is": {"inverted": "HSE06, DD-r²SCAN, HISS and r²SCAN"}, "the_hole's_capture_is": {"inverted": "HSE06, DD-r²SCAN, HISS and r²SCAN"}, "range_of_λ_among_the_hybrids_as_percent_of_its_mean": 3}, "atoms_in_HSE06": {"orbital_that_takes_the_carrier": "By Löwdin's projections at x = 0.4 and one k-point, which can make like atoms differ, it has 43% on C1 (mostly p), 15% on O1 (mostly p), 8% on Hf2 (mostly d), 6% on Hf3 (mostly d) and 6% on Ti1 (mostly d), and 1% on the half of the atoms that is furthest from the defect.", "bonds_and_near_distances_that_change_most_Å_from_0_to_-1": ["O1–C1 1.589 → 2.546", "Hf5–O1 2.742 → 2.181", "Hf3–C1 2.612 → 2.308", "O1–Ti1 2.135 → 2.304", "Hf4–O1 2.274 → 2.115", "Hf2–C1 2.360 → 2.253"], "columns": "atom | place at x = 0, in Å from the defect's middle | move to x = 1, in Å | moments at x = 0 and 1, in μB | Bader charges likewise", "nearest_atoms": ["C1 | -0.38 -0.50 -0.74 | 0.14 -0.37 0.06 | 0.00 0.55 | -1.01 -1.46", "Ti1 | 0.38 0.50 0.74 | -0.07 0.02 -0.14 | 0.00 0.01 | 2.25 2.25", "O1 | -0.67 1.03 -1.04 | -0.23 0.52 -0.02 | 0.00 0.06 | -1.21 -1.37", "O2 | 1.99 -0.58 0.93 | -0.02 0.01 -0.04 | 0.00 0.01 | -1.32 -1.32", "O3 | 1.40 1.96 -0.04 | 0.00 -0.02 -0.06 | 0.00 0.00 | -1.33 -1.32", "O4 | 1.01 1.08 2.62 | -0.01 0.03 -0.10 | 0.00 0.00 | -1.34 -1.34", "O5 | -1.24 1.58 1.56 | -0.02 -0.03 0.00 | 0.00 0.00 | -1.40 -1.39", "Hf1 | -1.61 -0.05 -2.60 | 0.09 0.08 0.18 | 0.00 0.12 | 2.68 2.70", "O6 | -0.81 -1.09 1.87 | -0.02 -0.02 0.00 | 0.00 0.02 | -1.39 -1.38", "Hf2 | -1.93 -2.02 0.18 | 0.00 -0.05 0.02 | 0.00 0.06 | 2.70 2.67", "Hf3 | 0.72 -2.49 -2.03 | -0.03 -0.03 0.02 | 0.00 0.04 | 2.72 2.69", "O7 | -2.72 -1.50 -1.76 | 0.01 0.05 0.05 | 0.00 0.01 | -1.36 -1.36", "Hf4 | 0.73 2.56 -1.97 | -0.05 0.04 -0.02 | 0.00 0.00 | 2.77 2.77", "Hf5 | -2.00 3.06 0.25 | 0.07 -0.03 -0.07 | 0.00 0.00 | 2.74 2.77"]}, "curves_in_HSE06": {"columns": "x | Q in u½Å | the cell's energy in eV above its own minimum, of C_O–Ti_Hf(0) | of C_O–Ti_Hf(-1). Brackets mark a point that the curve leaves out, as one charge's electrons are changing their state there or before it, and a dash one that wasn't obtained.", "points": ["-0.47 | -2.42 | 2.689 | (5.510)", "-0.38 | -1.97 | 1.466 | (4.207)", "-0.28 | -1.44 | 0.627 | (3.271)", "-0.22 | -1.12 | 0.334 | (2.920)", "0.00 | 0.00 | 0.000 | (2.374)", "0.20 | 1.04 | 0.143 | 1.914", "0.40 | 2.08 | 0.432 | 1.132", "0.60 | 3.12 | 0.760 | 0.516", "0.80 | 4.16 | 1.084 | 0.134", "1.00 | 5.20 | 1.408 | 0.000", "1.21 | 6.27 | 1.824 | 0.162", "1.39 | 7.24 | 2.427 | 0.628", "1.57 | 8.17 | 3.317 | 1.430", "1.75 | 9.08 | 4.579 | 2.632"]}, "host_crystal": {"primitive_cell_Å": ["5.1136 0.0000 -0.0068", "0.0000 5.1816 0.0000", "-0.8647 0.0000 5.2237"], "supercell_matrix": [[-1, 2, -1], [1, 2, 1], [2, -1, -1]], "nearest_image_Å": 12.4, "means_over_directions_in_r²SCAN": {"optical_permittivity": 4.55, "static_permittivity": 17.6, "mean_longitudinal_optical_phonon_meV": 83}, "masses_of_one_band_and_valley_in_HSE06": {"electron": {"density_of_states": 1.6, "harmonic_mean": 1.3}, "hole": {"density_of_states": 3.1, "harmonic_mean": 2.7}}}, "notes_on_the_results": {"notes_with_values_in_HSE06_unless_they_name_another_method": ["This C_O–Ti_Hf(0) lies 0.49 eV above the lowest that was found at that charge, and so is metastable. The level between the two charges' lowest states is at 3.26 eV from the valence band's edge.", "C_O–Ti_Hf(0) is never the lowest charge (a negative U), by at least 0.15 eV: +2 and -2 are equal at 3.20 eV from the valence band's edge, though their lowest states and its own aren't all on one kind of site.", "At the other charge's structure C_O–Ti_Hf(0) has a lower electronic state than the one whose values are given: by 0.59 eV in HSE06 (net spin 2 μB), 0.60 eV in DD-r²SCAN (net spin 0 μB), 0.51 eV in HISS (net spin 0 μB) and 0.55 eV in r²SCAN (net spin 2 μB).", "C_O–Ti_Hf(-1) is never the lowest charge (a negative U), by at least 0.21 eV: +2 and -2 are equal at 3.20 eV from the valence band's edge, though their lowest states and its own aren't all on one kind of site.", "In HSE06, DD-r²SCAN and HISS the level stops moving along the line before it reaches the valence band. An excited state, which an extended curve may follow, or other motions could still take it there, so this doesn't show that holes are captured slowly.", "In HSE06, DD-r²SCAN, HISS and r²SCAN the carrier changes its orbital on the defect between the minima. The curves keep to one orbital, so barriers beyond that change are less sure."]}, "run_times": ["HSE06 relaxation and search for lower electronic states in our DFT code, 4 runs (144 atoms): 32 to 54 s each on one H100.", "HSE06 in our DFT code: both charges' relaxations, the points of both curves, and the searches for lower electronic states (144 atoms): 340 s on one H100.", "HSE06 relaxation of the perfect supercell, and band edges in the primitive cell, in our DFT code (144 atoms): 19 s on one H200.", "HSE06 electron–phonon couplings with the band edges in our DFT code (144 atoms): 164 s on one H100.", "DD-r²SCAN in our DFT code: both charges' relaxations, the points of both curves, and the searches for lower electronic states (144 atoms): 515 s on one H100.", "DD-r²SCAN relaxation of the perfect supercell, and band edges in the primitive cell, in our DFT code (144 atoms): 17 s on one H200.", "HISS in our DFT code: both charges' relaxations, the points of both curves, and the searches for lower electronic states (144 atoms): 436 s on one H100.", "HISS relaxation of the perfect supercell, and band edges in the primitive cell, in our DFT code (144 atoms): 49 s on one H200.", "r²SCAN in our DFT code: both charges' relaxations, the points of both curves, and the searches for lower electronic states (144 atoms): 1,870 s on 32 vCPUs (AMD EPYC 9755).", "r²SCAN relaxation of the perfect supercell, and band edges in the primitive cell, in our DFT code (144 atoms): 20 s on 32 vCPUs (AMD EPYC)."]}